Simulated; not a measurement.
{"formula": "La2YAgS5", "space_group": "Cmc2_1", "property": "refractive index and optical absorption", "method": {"name": "r²SCAN by independent particles, moved to HSE06's gap, without excitons, local fields, phonons or spin–orbit coupling", "program": "dft", "known_error": "In our tests on 54 crystals with direct gaps over 1.2 eV, it missed the refractive index measured below the gap by 3% on average, while Abbe numbers were about a quarter too high, and absorption near the edge was often only half the measured."}, "notes": ["r²SCAN misplaces the f levels of La, so the transitions from or to them are unreliable.", "The onsets share the error of HSE06's gap. In our tests on 80 compounds of Cu or Ag, HSE06 missed the measured gap by 0.35 eV on average, and was usually too narrow.", "Coordinates of k are in the reciprocal axes of the conventional cell.", "The remaining notes are on the crystal's structure and ground state.", "r²SCAN puts Cu's and Ag's filled d levels too high, so such a compound's gap is typically 0.6 to 1.1 eV too narrow, and can close."], "caution": "Some of these results are doubtful; see the notes after them.", "values": {"refractive_index_at_long_wavelengths": 2.69, "electronic_permittivity": 7.25, "refractive_index_at_589_nm": 2.92, "refractive_index_at_589_nm_by_polarisation": {"along a": 2.91, "along b": 2.95, "along c": 2.9}, "birefringence_at_long_wavelengths": 0.044, "birefringence_at_589_nm": 0.046, "abbe_number": null, "onset_of_direct_absorption_at_1_per_μm_eV": 1.65, "onset_above_band_gap_eV": 0.65, "onset_of_direct_absorption_at_10_per_μm_eV": 3.02, "direct_absorption_at_589_nm_per_μm": 3.0, "efficiency_of_an_ideal_solar_cell_0.5_μm_thick_by_direct_absorption_percent": 19.3}, "structure": {"cell": {"a": 4.048, "b": 16.773, "c": 12.232}, "sites": [["Ag", "4a", 0, 0.027, 0], ["La", "4a", 0, 0.3743, 0.1668], ["La", "4a", 0, 0.3886, 0.7862], ["Y", "4a", 0, 0.3056, 0.4659], ["S", "4a", 0, 0.0008, 0.6954], ["S", "4a", 0, 0.1433, 0.4704], ["S", "4a", 0, 0.1944, 0.1215], ["S", "4a", 0, 0.2113, 0.8109], ["S", "4a", 0, 0.4528, 0.3911]], "relaxed_in": "r²SCAN", "starting_structure": "a calculated one from the Alexandria database"}, "ground_state": {"method": "r²SCAN", "program": "dft", "energy_above_hull_meV_per_atom": 42, "magnetic_order": "none"}, "notes_on_the_results": {"notes": ["Every transition is moved up by 0.48 eV, which makes the least direct gap 1.10 eV, as in HSE06. The band gap in HSE06 is 1.00 eV, and without phonons nothing is absorbed between the two.", "The transition across r²SCAN's least direct gap, at the zone-boundary point k = (0, 1, 0), is weak: its Kane energy 2|p|²/m is 0.09 eV, as a mean over polarisations (0.28 along a, 0.00 along b and 0.00 along c). The first transition at that point whose mean Kane energy is 1 eV or more lies 2.43 eV higher.", "Direct absorption that is under 1 per μm, but can still matter in a thick piece, begins at the least direct gap of 1.10 eV.", "Some polarisation reaches 1 per μm at 1.11 eV, but from 1.30 to 1.55 eV none does, and only at 1.89 eV do they all. By axis, it is first reached at 1.11 eV along a, 1.89 eV along b and 1.67 eV along c. In between, the strongest absorption falls back to 0.67 per μm, at 1.43 eV.", "Up to 8 eV, the mean ε₂, smoothed, has a peak of 9.7 at 6.3 eV.", "Light of 589 nm lies above the direct gap, so the index there is the real part of a complex one, which we haven't tested and which can change fast with the wavelength. The mean index rises by 0.1159 from 656 to 486 nm, for an Abbe number of 16.6, which doesn't count, since the crystal absorbs at or near those wavelengths.", "Sunlight (AM1.5G) offers 48.2 mA/cm² above the band gap of 1.00 eV, of which a film 500 nm thick on a mirror, with no reflection at its front, absorbs 30.0 by direct transitions. With only the radiative loss of a perfect absorber with that gap, a film's efficiency would be 19.3%.", "A weaker band lies below the main absorption, and the onset at 1 per μm may be either's."]}, "run_times": {"this_property": ["HSE06 single point with band energies (18 atoms, 60 k-points, bands at 2 k-points): 57 s on 32 vCPUs (AMD EPYC).", "HSE06 single point (18 atoms, 60 k-points): 3.0 min on 32 vCPUs (AMD EPYC).", "r²SCAN single point with independent-particle optics, 2 runs (18 atoms, 96 k-points): 78 s (1 k-point for the optics, 85 empty bands) and 22 min (135 empty bands) on 4 vCPUs (AMD EPYC).", "Together these used 3.7 vCPU-hours."]}}